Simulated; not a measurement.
{"formula": "BaCu2(TeO3)2Cl2", "space_group": "P2_1", "property": "magnetic ordering temperature, exchange couplings and magnons", "method": {"name": "r²SCAN+U (U = 3 eV on Cu) fit to collinear orders' energies, with a classical Monte Carlo", "program": "The DFT code and UppASD 6.0.2", "known_error": "Our tests had too few crystals with such spins to give its error."}, "notes": ["The couplings are from the energies of collinear orders, with the relaxed crystal held. 15 runs were made, in cells of up to 52 atoms. The k-meshes have 12 to 27 points.", "Without a U, this fit gave KCuF₃ five times its measured temperature, so with spins on Cu its temperatures may be far too high.", "The Curie–Weiss temperature is much rougher than an ordering temperature, and can have the wrong sign where couplings compete.", "A coupling's neighbours are the number of such pairs that an atom of its first site has, on average.", "With the same couplings, quantum spins S would have mean-field and Curie–Weiss temperatures (S + 1)/S times as large as these classical ones.", "With a U the couplings and magnons may still be too strong. Classical spins order too low, which can hide that in the temperature.", "An element's sites are numbered as they come in the structure.", "The values leave out spin–orbit coupling.", "The remaining notes are on the crystal's structure and ground state.", "In our tests on ten oxides and oxychlorides of divalent Cu, the gap in r²SCAN with a U missed measured ones by 0.4 eV on average, and was from 1.0 too narrow to 0.4 too wide.", "r²SCAN+U can choose the wrong magnetic order, or give one to a crystal that really has none."], "values": {"curie_temperature_K": 18, "mean_field_temperature_K": 41, "curie_weiss_temperature_K": -45, "model_keeps_the_order": true, "magnon_bandwidth_meV": 21, "mean_spins_with_what_they_induce_μB": {"Cu1": 1.0, "Cu2": 1.0}, "chief_couplings": [{"pair": "Cu1–Cu2", "distance_Å": 3.35, "neighbours": 1, "spins": "opposed", "J_meV": -6.47}, {"pair": "Cu1–Cu2", "distance_Å": 5.36, "neighbours": 1, "spins": "opposed", "J_meV": -0.07}, {"pair": "Cu1–Cu2", "distance_Å": 5.57, "neighbours": 1, "spins": "opposed", "J_meV": -1.04}, {"pair": "Cu1–Cu2", "distance_Å": 5.64, "neighbours": 1, "spins": "opposed", "J_meV": -2.83}, {"pair": "Cu1–Cu2", "distance_Å": 5.93, "neighbours": 1, "spins": "opposed", "J_meV": -0.77}, {"pair": "Cu2–Cu2", "distance_Å": 4.61, "neighbours": 2, "spins": "parallel", "J_meV": -0.5}, {"pair": "Cu1–Cu1", "distance_Å": 5.09, "neighbours": 2, "spins": "parallel", "J_meV": -0.08}]}, "structure": {"cell": {"a": 7.452, "b": 7.487, "c": 8.291, "beta": 97.6}, "sites": [["Ba", "2a", 0.137, 0, 0.0688], ["Cu", "2a", 0.3095, 0.0287, 0.5981], ["Cu", "2a", 0.3604, 0.5014, 0.0873], ["Te", "2a", 0.1321, 0.3719, 0.3914], ["Te", "2a", 0.3427, 0.6517, 0.7673], ["Cl", "2a", 0.1146, 0.2572, 0.7629], ["Cl", "2a", 0.4495, 0.7317, 0.376], ["O", "2a", 0.1221, 0.845, 0.6317], ["O", "2a", 0.1542, 0.3878, 0.1678], ["O", "2a", 0.1862, 0.1267, 0.3985], ["O", "2a", 0.1989, 0.6638, 0.9409], ["O", "2a", 0.4466, 0.8857, 0.767], ["O", "2a", 0.4763, 0.0679, 0.0668]], "relaxed_in": "r²SCAN+U (U = 3 eV on Cu)", "starting_structure": "a calculated one from the Materials Project"}, "ground_state": {"method": "r²SCAN+U", "program": "dft", "energy_above_hull_meV_per_atom": 0, "magnetic_order": "ferrimagnetic"}, "notes_on_the_results": {"notes": ["They are fitted to E = −Σ J e·e over pairs of unit vectors, so a positive J favours parallel spins. There are 8 couplings, out to 5.9 Å, which take in those of longer bonds. Of the couplings, 1 is too small to tell from none, and taken as none. The fit misses the energies by 0.03 meV per spin, where those energies span 11 meV per spin.", "All of one atom's couplings add up to: Cu1 +11.0, Cu2 +10.2 meV. In such a sum each counts as positive where it favours this order. In the model, parallel spins lie 11 meV per spin above this order, with the structure held.", "In the model this order is stable against every small turn, so no spiral, canting or other order lies lower.", "The magnons are from linear spin-wave theory without anisotropy, and long waves travel at 7.1 km/s.", "The remaining notes are on the crystal's structure and ground state.", "Its opposed Cu moments are equal, as in an antiferromagnet, and it counts as ferrimagnetic only because no symmetry relates their sites."]}, "run_times": {"this_property": ["r²SCAN+U single point, 15 runs (spin-polarised): from 20 s (26 atoms, 3×3×3 k-mesh) to 49 s (52 atoms, 12 k-points) on 16 vCPUs (AMD EPYC), summing to 8.6 min.", "UppASD, classical Heisenberg Monte Carlo temperature scan with the model's ground state and spin waves (4 spins and 14 couplings per cell, supercells of some thousands of spins): 21 s on 16 vCPUs (AMD EPYC).", "Together these used 2.4 vCPU-hours."]}}